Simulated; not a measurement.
{"formula": "GaP", "space_group": "F-43m", "property": "relaxed structure and ground state", "method": {"name": "r²SCAN", "program": "ABINIT 10.8.3", "in_general": "The crystal is relaxed with density functional theory in ABINIT, a plane-wave PAW code, using r²SCAN, a meta-GGA functional, with spin. DFT starts from a learned potential's guess (PET-MAD or PET-OMat) where that lies near the starting structure, and from the starting structure too where the guess goes far. A few collinear magnetic orders are tried wherever a moment survives, and the relaxation keeps the starting symmetry unless such an order lowers it. All this is at 0 K, for perfectly ordered crystals, without zero-point energy, spin–orbit coupling, a Hubbard U or long-range dispersion forces. ABINIT's PAW files are the JTH set, which was made with PBE."}, "values": {"volume_Å3_per_atom": 20.23, "density_g_per_cm3": 4.13, "formation_energy_eV_per_atom": -0.531, "band_gap_eV": 1.86, "least_direct_gap_eV": 2.36, "magnetic_order": "none"}, "structure": {"cell": {"a": 5.45}, "sites": [["Ga", "4a", 0, 0, 0], ["P", "4c", 0.25, 0.25, 0.25]], "relaxed_in": "r²SCAN", "starting_structure": "a measured one from the Crystallography Open Database", "before_relaxation": {"space_group": "F-43m", "cell": {"a": 5.45}, "sites": [["Ga", "4a", 0, 0, 0], ["P", "4c", 0.25, 0.25, 0.25]]}}, "measured": ["Measured at an unlisted temperature: a = 5.450 Å (Wyckoff, Crystal Structures, volume 1, 1963; COD 9008846). The relaxed volume is the same."], "notes_on_the_results": {"notes": ["Relaxed GaP: space group F-43m, 2 atoms in the primitive cell, 20.23 Å³ per atom, 4.13 g/cm³", "Neighbours: Ga has 4 P at 2.36 Å [GaP₄ tetrahedron]. P has 4 Ga at 2.36 Å. The shortest Ga–Ga distance is 3.85 Å.", "Formation energy: −0.531 eV per atom, from α-Ga (space group Cmce) and black P (space group Cmce; measured enthalpies start from red P or else from white P, which lies higher).", "Magnetism: no moments survive from a start with parallel spins.", "Band gap (r²SCAN): 1.86 eV, indirect, from Γ to a point near k = (0.85, 0, 0). The least direct gap is 2.36 eV, at Γ. Here k is in the reciprocal axes of the conventional cell."]}, "run_times": {"this_calculation": ["ABINIT, r²SCAN single point, 2 runs (2 atoms): 29 s (8×8×8 k-mesh) and 36 s (5×5×5 k-mesh, spin-polarised, light settings) on 16 vCPUs (AMD EPYC).", "The learned potential PET-OMat, finite-difference Hessian to precondition DFT's relaxation (2 atoms): 13 s on 4 vCPUs (AMD EPYC).", "ABINIT, r²SCAN relaxation (2 atoms, 5×5×5 k-mesh, 1 step): 21 s on 16 vCPUs (Intel Xeon).", "ABINIT, r²SCAN single point with band energies (2 atoms, 6×6×6 k-mesh, bands at 88 k-points): 28 s on 16 vCPUs (Intel Xeon).", "Together these used 31 vCPU-minutes."]}}